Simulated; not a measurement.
{"film": "W", "face": "W(110)", "precursor": "W(CH3)6", "co_reactants": ["HCOOH"], "about": "A calculated cycle of thermal atomic layer deposition (ALD), in growth on one face of the film itself, so it says nothing of nucleation on another material. Its values are calculated, and use a measurement only where they say so. The precursor and the process may never have been tried, and volatility wasn't calculated. * marks an adsorbed species, (g) a gas and (s) a solid. Formulas show which atoms are joined, and no multiple bonds.", "caveat": "In rev-vdW-DF2's tests of this slab with Cl, CO and an adatom, a finer k-mesh than the energies' moved an energy of adsorption by up to 0.04 eV (2.1%), a wider cell (where the site was the same) by 0.010 eV (0.5%), and more held layers by 0.02 eV (0.8%), where the percentages are of those energies' mean size.", "series": ["Thermal ALD on W(110) with HCOOH, in which the metal's precursor changes", "Thermal ALD on W(110) from W(CH3)6, in which the co-reactant changes", "Thermal ALD from W(CH3)6 and HCOOH, in which the film or its face changes"], "conditions": "W(CH3)6 at 10 Pa for 2 s, then HCOOH at 100 Pa for 10 s, each followed by 5 s in vacuum.", "method": {"slab": "The slab was cut from the crystal at rev-vdW-DF2's lattice (a = 3.172 Å), and is 6.7 Å thick, with its lowest 50% of atoms held.", "dft": "Plane-wave PAW DFT in our DFT code. Each adsorbed fragment and each step was calculated alone on a slab about 11 to 14 Å wide. Learned potentials proposed poses and paths, and rev-vdW-DF2 gave the structures and the adsorbates' harmonic vibrations. r²SCAN+rVV10, optB88-vdW and RPBE are single points on those. optB88-vdW is close kin to rev-vdW-DF2, so their agreement shows little. RPBE has no dispersion, and can leave a molecule unbound on those structures, which acts as a false barrier to its landing, so its kinetics means little for bulky precursors.", "network": "The steps were listed by rule: the loss of each ligand, the scissions of small fragments, chosen transfers of H and of ligands, and the ways to volatile products. A step outside that list may be faster. A metal complex or silane that any of our cycles doses is taken only in the pose in which it lands, even where a step makes it on the face. Some have a form that is lower by 0.2 to about 2 eV, so such a step can be far too slow. No step here joins C* to C2*, which can matter. ", "rates": "Harmonic transition-state theory, on the adsorbates' own modes less a saddle's lowest, with those under 50 cm⁻¹ raised to that, and ideal gases with their full entropy. There's no tunnelling, and equivalent paths count once. Diffusion and a molecule's landing in its adsorbed state are assumed to have no barrier. An atom joins or leaves a solid, with no barrier, as a bare adatom. On a flat face a lone one usually lies well above the solid, so the last ligand may leave more easily at a real step or island. A metal atom can also do so with one of the face's O, as at a kink, and in a further run with one halogen. Either can give etching, which may or may not be real. Where DFT's layers of a compound film's own elements, or of Al or Zn, gather into islands, atoms also pass straight between those and the solids, which can speed etching as well as growth, though a step's values are a lone adatom's. Other atoms first have to leave theirs.", "simulation": "Our own mean-field rate equations, with 15 sites a nm² and nothing fitted to measurements, ran from the clean face for up to 100 cycles. Residues can go on building up for thousands, so even a growth that isn't marked as still changing may later fall, or stop. By-products never return, one with a metal, Si or B but no C or H leaves no faster than its vapour pressure in that functional allows (where it isn't also a reactant, and the calculated solids and 100 Pa of O2 can make it up; RPBE's is often many powers of ten above the others', and can give false etching), and the face keeps its structure. In a cycle, residues stay on top and block the face, and a solid that their chemical potentials favour is only noted. The precursor was also run by itself, on the steps that all its cycles on this face share, and once more with its metal's carbides, nitrides, oxides and phosphides free to grow and one atomic layer of the film within reach. Any carbon of its own can also become graphite, with no barrier, in a third such run, and in no other. In those three its own O, and its N except on a nitride, are crowded as its other fragments are. No other solid has a surface of its own, so the model can miss the growth of an oxide that ends a real window. The cycles ended sooner only where they repeated exactly, or were very slow to integrate. Any others are marked as still changing if their deposit varied by over 5% plus 0.005 atoms a nm² in the last 30, unless they swing. A swing's mean can depend on the time steps. Bare foreign adatoms that are under 1e-20 a site name no solid, unless the face also holds islands of them, or bare carbon chains.", "crowding": "A fragment's binding weakens as in DFT's layers of it, or of one with the same two or more atoms other than H, and steeply beyond the densest, which a small cell can make too sharp for a large ligand. Any other, and NH3, is raised by the layer's spreading pressure times its van der Waals footprint, and if it's volatile by at most its binding. Any attraction in DFT's layers is left out, unless single atoms gather into islands. A gas with a calculated vapour pressure counts as volatile above 1e-4 Pa, a sharp switch that can itself start or stop the growth. Only this cycle's own layers lend their curves, so another cycle on this face may crowd the same fragment differently. A molecule that may lie on top of the layer takes almost no room, so one that evaporates slowly can pile up past a layer. A metal complex's saddle is raised as its reactants are, and any other by the mean of its two sides. There are no hydrogen bonds between unlike species, so NH3 and H2O are hindered too much. In 5678 of our rev-vdW-DF2 calculations of a fragment or a saddle in a layer of another, made after this rule was chosen, the mean rise was 0.52 eV, and 0.80 eV by this rule, whose mean error was 0.50 eV (77% of the rises' mean size). 40% of those layers were of O, CO, Cl or F, and 75% on pure metals. A full layer can jam, since a step's products need their whole size in it, which can give a false lack of growth. Growth can be very sensitive to those sizes: making one residue 7% smaller cut one cycle's a hundredfold, and giving fragments that differ only in H their own sizes, in place of one, moved some onsets by over 200 K, in several functionals alike. The model also assumes that H crowds only H, that bare metal atoms crowd only each other, that a co-reactant's own O, N, halogen, Si, B, Al or Zn species crowd only each other (but for O beside a halide or oxide precursor), and that all the rest crowd each other. In DFT's layers those groups do crowd each other. The assumption stands in for a real layer's defects and for reactions on top of it, so the groups' amounts can add up to more than a real face holds. One further run has a single group."}, "checks_against_measurements": ["This model missed our pass mark against published processes (70% of each outcome right, and temperatures within 50 K, better than guessing their median and 75% in order). So did an earlier version, whose cases guided its changes. It ran at its own doses, on flat faces, and is fitted to no case, but wasn't built blind to any. Growth counted, self-limited or not, at any temperature that the paper tried, unless one foreign solid stayed favoured. The figures are rev-vdW-DF2's. Its new cases are too few for a pass. Of 6 processes that grew the metal, it grew it in 3, but all of those are just old cases with one more dose. In 6 that grew an oxide or a nitride, it grew no metal, but nothing else either. For 7 precursors, its temperatures of decomposition were a mean 219 K from the published ones (42% of the absolute temperature; +162 K with its sign), or 120 K (23%; +40 K) if their carbon can become graphite, against 85 K for guessing their median. Many of the published ones are only upper bounds, and one is disputed. On the old cases, which are no test of the changes, it grew the metal in 19 of the 24 that did (RPBE in 4, and rev-vdW-DF2 in 2 if every adsorbate crowds every other), and wrongly in 3 of the 11 that didn't. It was off by 78 K (16%; +58 K) in 18 lowest reported temperatures of growth, against 47 K for guessing, and by 267 K (50%; +255 K) in 8 of decomposition, or 126 K (24%; +37 K) with graphite, against 86 K. Temperatures outside 50 to 650 °C count as those ends, and without graphite 9 of the 15 precursors didn't decompose below 650 °C. Most of the processes that grew the metal burn the ligands of Ru, Rh or Ir, and none confirms the model's growth from a chloride, or of a silicide or an aluminide.", "The model also missed our pass mark on published processes for Co, Cu, Ni, Pt, W and four nitrides, with no silicide or aluminide among them. They were listed beforehand, but the model was then changed after runs on closely related cycles, and a few weren't calculated. In rev-vdW-DF2 it grew the metal in 13 of 15 that did (7 if every adsorbate crowds every other, and 4 in RPBE), though two of those were only a Cu precursor's own decomposition. The count stayed at 13 until more of nitrogen's steps were added, which made it 14, but that came after these results had been seen, so the gain is no test. It grew the metal in just 2 of 12 more that had been set aside as poorer tests. It grew a conducting nitride in 2 of 10 that did, and only from 450 °C. Of 28 that gave an oxide, another nitride or nothing, it wrongly grew the conductor in 11 (4 with that crowding), and nothing in 14. With O₂ or O₃ as the only co-reactant, all 12 processes of Co, Cu, Ni and W really gave oxides, but it gave the metal in 7. It was off by a mean 122 K (23% of the absolute temperature; +89 K with its sign) in 11 lowest reported temperatures of growth, most of all on the nitrides, against 79 K for guessing their median. In 11 temperatures of decomposition, many only bounds and none on Cu or Ni, it was off by 264 K (51%; +264 K), or 135 K (26%; +84 K) with graphite, against 66 K. Those figures count as 650 °C the 2 that didn't grow below that, and the 7 that didn't decompose (1 with graphite).", "Against the tabulated enthalpies of 26 whole reactions of 12 precursors (halides, carbonyls and RuO₄), for each molecule of precursor, the mean absolute error was 1.57 eV (47% of the mean size) in rev-vdW-DF2, 1.59 (47%) in r²SCAN+rVV10, 1.94 (57%) in optB88-vdW and 1.76 (52%) in RPBE. Every one was too far uphill in every method, so the methods' spread doesn't show this error. VASP repeated three of them in all but RPBE, and was a further 0.05 to 0.36 eV uphill (2% to 13% of the error). In rev-vdW-DF2, 93 differences between them of over 0.3 eV (5.1 on average) were 15% off, and 95% had the right sign. So rev-vdW-DF2 missed our pass mark (0.5 eV and 15%). For 3 that burn two precursors' ligands, the mean absolute error was 5.53 eV (8.9% of the mean size) in rev-vdW-DF2, 4.46 (7.1%) in r²SCAN+rVV10, 5.67 (9.1%) in optB88-vdW and 4.88 (7.8%) in RPBE. So rev-vdW-DF2 missed our pass mark (the same).", "Against 15 barriers of small molecules on Ru, Rh, Ir and NiAl, derived from measurements (three are those of functionals that match molecular beams, one of them RPBE), the mean absolute error was 0.41 eV (46% of the mean size) in rev-vdW-DF2, 0.50 (55%) in r²SCAN+rVV10, 0.35 (39%) in optB88-vdW and 0.16 (18%) in RPBE. On average rev-vdW-DF2 put the 7 from the gas 0.56 eV (77%) too low, the 5 splittings on the surface 0.29 eV (31%) too low and the 3 recombinations 0.28 eV (22%) too high. In rev-vdW-DF2, 29 differences between them of over 0.2 eV (0.87 on average) were 58% off, and 86% had the right sign. So rev-vdW-DF2 missed our pass mark (0.2 eV and 25%, with differences under 50% off and 85% right in sign). RPBE met it. Trends between faces are barely tested. No measured case had a halogen, a precursor or a large ligand, or was on Mo or a silicide.", "Against 9 binding energies of H, O and small molecules on Ru, Rh and Ir, derived from measurements, the mean absolute error was 0.33 eV (29% of the mean size) in rev-vdW-DF2, 0.49 (43%) in r²SCAN+rVV10, 0.33 (29%) in optB88-vdW and 0.29 (25%) in RPBE. In rev-vdW-DF2, all of them were too strong. RPBE's error is mostly that of NH₃ and two alkanes, which it binds too weakly or not at all. In rev-vdW-DF2, 7 differences between them of over 0.2 eV (0.61 on average) were 25% off, and 100% had the right sign. So rev-vdW-DF2 missed our pass mark (0.2 eV and 25%, with differences under 50% off and 85% right in sign). Trends between faces are barely tested. No measured case had a halogen, a precursor or a large ligand, or was on Mo or a compound."], "this_network": {"fragments": 44, "steps": {"with a saddle": 72, "with no saddle on their lowest proposed path": 1, "with an estimated top": 3}, "layers": 11}, "how_steps_are_given": "Each functional's list is the reaction energy and the barrier (electronic, in eV), and log10 of the rate constant per second at 200, 300 and 400 °C. All are for the bare face, and count from reactants that lie apart, so crowding changes them. A rate is the constant times each reactant's coverage, and a landing's is for one site at its dose's pressure. The bonds and the prefactor are rev-vdW-DF2's, and the prefactor goes with the electronic barrier at 300 °C. The lists of fastest steps rank only scissions, chosen transfers and desorption, and not additions or most other reverse steps, which may be faster.", "cycle": {"simulation": "rev-vdW-DF2's at 575 °C", "outcome": "self-limited growth", "its last cycle's balance for each W atom, to two figures, without traces but with side reactions, which an endless supply of gas can make huge": "W(CH3)6(g) + 4.5e+06 HCOOH(g) → W(s) + 4.5e+06 CO2(g) + 15 CO(g) + 4.5e+06 H2(g) + 2.7 H2O(g)", "route": "One closed route along that cycle's net flows, for one unit of W. Others run beside it, so its net reaction needn't be the balance.", "net": {"reaction": "W(CH3)6(g) + 6 HCOOH(g) → W(s) + 12 CO(g) + 15 H2(g)", "electronic energy, and free energy at 200, 300 and 400 °C with each gas at 1 bar, in eV": {"rev-vdW-DF2": [13.98, -1.96, -4.59, -7.23], "r²SCAN+rVV10": [15.83, -0.11, -2.74, -5.38], "optB88-vdW": [13.14, -2.8, -5.42, -8.06], "RPBE": [12.0, -3.94, -6.56, -9.21]}, "agreement": "The functionals agree on the sign at 300 °C, where they differ by up to 3.82 eV, or 79% of its mean size.", "by_other_methods": {"about": "Enthalpy at 298 K, partly from measurement. The gases and the solid's free atoms are in each method, in Gaussians, with rev-vdW-DF2's vibrations. The atoms condense by their elements' measured enthalpies of sublimation (CRC Handbook, 2000), and a compound forms from its elements in rev-vdW-DF2. It has no spin–orbit coupling, whose lowering of a heavy atom would put deposition further downhill. No rate or simulation uses it. Against the tabulated enthalpies of 12 reductions of gaseous halides and oxides by H₂, the mean absolute error was 0.46 eV (20% of the mean size) in ωB97M-V, 0.55 (23%) in ωB97M(2) and 0.35 (15%) in CCSD(T). So ωB97M-V missed our pass mark (0.5 eV and 15%). On the 26 reactions by which the slabs' methods were checked, the mean absolute error was 0.72 eV (21% of the mean size) in ωB97M-V, 0.85 (25%) in ωB97M(2) and 0.32 (9.4%) in CCSD(T). On the 3 that burn ligands, the mean absolute error was 1.68 eV (2.7% of the mean size) in ωB97M-V, 1.68 (2.7%) in ωB97M(2) and 0.32 (2.1%) in CCSD(T) (on the 1 that gave a value). No scored case had Rh or Ir.", "enthalpy_at_25_°C_eV": {"CCSD(T)": 6.82, "ωB97M-V": 7.73, "ωB97M(2)": 7.73}}}, "doses": [{"dose": "W(CH3)6", "sum": "W(CH3)6(g) + 6 O* → W(s) + 6 CO(g) + 9 H2(g)", "steps": [{"step": "W(CH3)6(g) → W(CH3)6*", "rev-vdW-DF2": [-0.84, 0.0, 3.7, 3.6, 3.6], "r²SCAN+rVV10": [-1.05, 0.0, 3.7, 3.6, 3.6], "optB88-vdW": [-0.88, 0.0, 3.7, 3.6, 3.6], "RPBE": [0.32, 0.32, -3.2, -2.5, -2.0]}, {"step": "W(CH3)6* → W(CH3)5* + CH3*", "rev-vdW-DF2": [-4.26, 0.04, 11.7, 11.7, 11.8], "r²SCAN+rVV10": [-4.71, 0.02, 12.0, 12.0, 12.0], "optB88-vdW": [-3.77, 0.09, 11.2, 11.3, 11.4], "RPBE": [-3.08, 0.17, 10.4, 10.6, 10.8], "bonds_at_the_saddle": "W–C 2.31 Å", "log10_prefactor": 12.1}, {"step": "W(CH3)5* → W(CH3)4* + CH3*", "note": "Its lowest proposed path had no saddle. Any further barrier is the height of a pose on that path over the lowest one.", "rev-vdW-DF2": [-0.69, 0.07, 12.4, 12.5, 12.6], "r²SCAN+rVV10": [-0.83, 0.05, 12.6, 12.6, 12.7], "optB88-vdW": [-0.68, 0.04, 12.6, 12.7, 12.7], "RPBE": [-0.68, 0.0, 13.0, 13.0, 13.0], "log10_prefactor": 13.1}, {"step": "W(CH3)4* → W(CH3)3* + CH3*", "rev-vdW-DF2": [-0.65, 0.05, 12.5, 12.6, 12.7], "r²SCAN+rVV10": [-0.73, 0.03, 12.7, 12.8, 12.8], "optB88-vdW": [-0.64, 0.06, 12.5, 12.5, 12.6], "RPBE": [-0.88, 0.04, 12.6, 12.7, 12.7], "bonds_at_the_saddle": "W–C 2.95 Å", "log10_prefactor": 13.0}, {"step": "W(CH3)3* → W(CH3)2* + CH3*", "rev-vdW-DF2": [-0.95, 0.19, 10.7, 11.0, 11.3], "r²SCAN+rVV10": [-1.1, 0.2, 10.6, 10.9, 11.2], "optB88-vdW": [-0.83, 0.18, 10.8, 11.1, 11.4], "RPBE": [-0.74, 0.22, 10.4, 10.8, 11.1], "bonds_at_the_saddle": "W–C 2.71 Å", "log10_prefactor": 12.7}, {"step": "W(CH3)2* → W(CH2)(CH3)* + H*", "rev-vdW-DF2": [-0.2, 0.4, 10.0, 10.6, 11.0], "r²SCAN+rVV10": [-0.32, 0.43, 9.7, 10.3, 10.8], "optB88-vdW": [-0.07, 0.43, 9.7, 10.3, 10.8], "RPBE": [-0.02, 0.44, 9.6, 10.2, 10.7], "bonds_at_the_saddle": "C–H 1.62 Å", "log10_prefactor": 14.1}, {"step": "W(CH2)(CH3)* → W(CH3)* + CH2*", "rev-vdW-DF2": [0.05, 0.59, 8.0, 9.2, 10.0], "r²SCAN+rVV10": [0.03, 0.58, 8.1, 9.3, 10.1], "optB88-vdW": [-0.04, 0.51, 8.9, 9.9, 10.6], "RPBE": [-0.25, 0.35, 10.6, 11.3, 11.8], "bonds_at_the_saddle": "W–C 2.98 Å", "log10_prefactor": 14.4}, {"step": "W(CH3)* → W(CH2)* + H*", "rev-vdW-DF2": [-0.41, 0.39, 8.5, 9.0, 9.4], "r²SCAN+rVV10": [-0.53, 0.47, 7.7, 8.3, 8.8], "optB88-vdW": [-0.24, 0.49, 7.5, 8.1, 8.6], "RPBE": [0.02, 0.7, 5.2, 6.3, 7.1], "bonds_at_the_saddle": "C–H 1.56 Å", "log10_prefactor": 12.5}, {"step": "W(CH2)* → W* + CH2*", "rev-vdW-DF2": [-0.39, 0.22, 10.5, 10.8, 11.1], "r²SCAN+rVV10": [-0.41, 0.2, 10.6, 11.0, 11.2], "optB88-vdW": [-0.41, 0.21, 10.5, 10.9, 11.2], "RPBE": [-0.43, 0.22, 10.4, 10.8, 11.1], "bonds_at_the_saddle": "W–C 3.13 Å", "log10_prefactor": 12.8}, {"step": "CH3* → CH2* + H*", "times": "4", "rev-vdW-DF2": [-0.43, 0.58, 8.4, 9.3, 10.0], "r²SCAN+rVV10": [-0.52, 0.62, 8.0, 8.9, 9.6], "optB88-vdW": [-0.39, 0.6, 8.1, 9.1, 9.7], "RPBE": [-0.39, 0.62, 8.0, 9.0, 9.7], "bonds_at_the_saddle": "C–H 1.69 Å", "log10_prefactor": 14.4}, {"step": "CH2* → CH* + H*", "times": "6", "rev-vdW-DF2": [-0.88, 0.18, 11.9, 12.1, 12.2], "r²SCAN+rVV10": [-1.08, 0.09, 12.8, 12.9, 12.9], "optB88-vdW": [-0.86, 0.22, 11.4, 11.7, 11.9], "RPBE": [-0.92, 0.15, 12.2, 12.3, 12.5], "bonds_at_the_saddle": "C–H 1.46 Å", "log10_prefactor": 13.7}, {"step": "CH* → C* + H*", "times": "6", "rev-vdW-DF2": [0.11, 1.28, 0.6, 2.8, 4.4], "r²SCAN+rVV10": [0.01, 1.27, 0.7, 2.9, 4.4], "optB88-vdW": [0.17, 1.33, 0.1, 2.3, 4.0], "RPBE": [0.25, 1.32, 0.2, 2.5, 4.1], "bonds_at_the_saddle": "C–H 1.58 Å", "log10_prefactor": 14.1}, {"step": "C* + O* → CO*", "times": "6", "rev-vdW-DF2": [1.85, 2.49, -13.0, -8.4, -5.2], "r²SCAN+rVV10": [2.06, 2.76, -15.9, -10.8, -7.2], "optB88-vdW": [1.81, 2.45, -12.6, -8.0, -4.9], "RPBE": [1.53, 2.36, -11.6, -7.2, -4.2], "bonds_at_the_saddle": "C–O 1.88 Å", "log10_prefactor": 13.5}, {"step": "CO* → CO(g)", "times": "6", "rev-vdW-DF2": [2.05, 2.05, -5.1, -1.4, 1.2], "r²SCAN+rVV10": [2.33, 2.33, -8.1, -3.9, -1.0], "optB88-vdW": [1.95, 1.95, -4.0, -0.5, 1.9], "RPBE": [1.52, 1.52, 0.5, 3.2, 5.1], "log10_prefactor": 16.6}, {"step": "2 H* → H2*", "times": "9", "rev-vdW-DF2": [1.03, 1.07, 2.5, 4.6, 6.0], "r²SCAN+rVV10": [1.21, 1.23, 0.6, 3.0, 4.8], "optB88-vdW": [1.0, 1.05, 2.8, 4.7, 6.1], "RPBE": [1.01, 1.06, 2.7, 4.7, 6.1], "bonds_at_the_saddle": "H–H 1.05 Å", "log10_prefactor": 14.0}, {"step": "H2* → H2(g)", "times": "9", "rev-vdW-DF2": [0.43, 0.43, 10.3, 11.0, 11.5], "r²SCAN+rVV10": [0.58, 0.58, 8.8, 9.7, 10.4], "optB88-vdW": [0.37, 0.37, 11.0, 11.5, 11.9], "RPBE": [0.25, 0.25, 12.2, 12.6, 12.8], "log10_prefactor": 14.8}, {"step": "W* → W(s)", "reaction_energy_eV": {"rev-vdW-DF2": -1.3, "r²SCAN+rVV10": -1.36, "optB88-vdW": -1.22, "RPBE": -1.2}}]}, {"dose": "HCOOH", "sum": "6 HCOOH(g) → 6 CO(g) + 6 H2(g) + 6 O*", "steps": [{"step": "HCOOH(g) → HCOOH*", "times": "6", "rev-vdW-DF2": [-1.81, 0.0, 5.1, 5.0, 5.0], "r²SCAN+rVV10": [-2.12, 0.0, 5.1, 5.0, 5.0], "optB88-vdW": [-1.81, 0.0, 5.1, 5.0, 5.0], "RPBE": [-0.78, 0.0, 5.1, 5.0, 5.0]}, {"step": "HCOOH* → COOH* + H*", "times": "6", "rev-vdW-DF2": [-0.42, 0.5, 9.6, 10.3, 10.9], "r²SCAN+rVV10": [-0.53, 0.47, 10.0, 10.7, 11.1], "optB88-vdW": [-0.33, 0.59, 8.6, 9.5, 10.2], "RPBE": [-0.58, 0.37, 11.0, 11.5, 11.9], "bonds_at_the_saddle": "C–H 1.41 Å", "log10_prefactor": 14.7}, {"step": "COOH* → CO* + OH*", "times": "6", "rev-vdW-DF2": [-1.08, 0.38, 9.3, 9.9, 10.4], "r²SCAN+rVV10": [-1.25, 0.43, 8.7, 9.5, 10.0], "optB88-vdW": [-1.1, 0.33, 9.8, 10.4, 10.8], "RPBE": [-0.98, 0.4, 9.1, 9.8, 10.3], "bonds_at_the_saddle": "C–O 1.83 Å", "log10_prefactor": 13.3}, {"step": "CO* → CO(g)", "times": "6", "values": "as above"}, {"step": "OH* → H* + O*", "times": "6", "rev-vdW-DF2": [-1.28, 0.54, 9.1, 9.9, 10.4], "r²SCAN+rVV10": [-1.41, 0.55, 8.9, 9.7, 10.2], "optB88-vdW": [-1.27, 0.59, 8.6, 9.4, 10.0], "RPBE": [-1.29, 0.49, 9.5, 10.2, 10.7], "bonds_at_the_saddle": "O–H 1.16 Å", "log10_prefactor": 14.6}, {"step": "2 H* → H2*", "times": "6", "values": "as above"}, {"step": "H2* → H2(g)", "times": "6", "values": "as above"}]}]}, "competing_reactions": {"fastest_steps_of_each_reactant_and_ligand": {"W(CH3)6*": [{"step": "W(CH3)6* → W(CH3)5* + CH3*", "values": "as above"}, {"step": "W(CH3)6* → W(CH2)(CH3)5* + H*", "rev-vdW-DF2": [-3.23, 0.41, 9.3, 9.9, 10.2], "r²SCAN+rVV10": [-3.65, 0.43, 9.1, 9.7, 10.1], "optB88-vdW": [-2.73, 0.47, 8.7, 9.3, 9.8], "RPBE": [-1.92, 0.58, 7.5, 8.3, 9.0], "bonds_at_the_saddle": "C–H 1.49 Å", "log10_prefactor": 13.5}, {"step": "W(CH3)6* + H* → W(CH3)5* + CH4*", "note": "Its top isn't a converged saddle, but is held where a learned potential's was. In DFT further bonds parted beyond its top.", "rev-vdW-DF2": [-3.4, 0.3, 9.3, 9.8, 10.2], "r²SCAN+rVV10": [-3.56, 0.31, 9.2, 9.7, 10.1], "optB88-vdW": [-3.08, 0.32, 9.1, 9.7, 10.1], "RPBE": [-2.66, 0.39, 8.3, 9.0, 9.5], "log10_prefactor": 12.5}, {"step": "W(CH3)6* → W(CH3)6(g)", "rev-vdW-DF2": [0.84, 0.84, 7.5, 9.0, 10.0], "r²SCAN+rVV10": [1.05, 1.05, 5.2, 7.1, 8.4], "optB88-vdW": [0.88, 0.88, 7.1, 8.7, 9.7], "RPBE": [-0.32, 0.0, 13.0, 13.1, 13.1], "log10_prefactor": 16.4}], "HCOOH*": [{"step": "HCOOH* → HCO* + OH*", "rev-vdW-DF2": [-1.48, 0.24, 11.2, 11.5, 11.8], "r²SCAN+rVV10": [-1.66, 0.27, 10.8, 11.3, 11.6], "optB88-vdW": [-1.44, 0.21, 11.4, 11.8, 12.0], "RPBE": [-1.38, 0.2, 11.5, 11.9, 12.1], "bonds_at_the_saddle": "C–O 1.87 Å", "log10_prefactor": 13.6}, {"step": "HCOOH* → CHOH* + O*", "rev-vdW-DF2": [-1.23, 0.35, 9.8, 10.4, 10.8], "r²SCAN+rVV10": [-1.36, 0.35, 9.8, 10.4, 10.8], "optB88-vdW": [-1.18, 0.34, 9.8, 10.4, 10.9], "RPBE": [-1.22, 0.35, 9.7, 10.3, 10.8], "bonds_at_the_saddle": "O–C 1.92 Å", "log10_prefactor": 13.4}, {"step": "HCOOH* → COOH* + H*", "values": "as above"}, {"step": "HCOOH* → HCOOH(g)", "rev-vdW-DF2": [1.81, 1.81, -0.8, 2.4, 4.7], "r²SCAN+rVV10": [2.12, 2.12, -4.1, -0.3, 2.4], "optB88-vdW": [1.81, 1.81, -0.9, 2.4, 4.6], "RPBE": [0.78, 0.78, 10.1, 11.4, 12.3], "log10_prefactor": 18.3}], "CH3*": [{"step": "CH3* → CH2* + H*", "values": "as above"}, {"step": "CH3* → CH3(g)", "rev-vdW-DF2": [2.71, 2.71, -11.5, -6.5, -3.1], "r²SCAN+rVV10": [2.76, 2.76, -11.9, -6.9, -3.4], "optB88-vdW": [2.58, 2.58, -10.0, -5.3, -2.1], "RPBE": [2.09, 2.09, -4.8, -1.1, 1.5], "log10_prefactor": 17.3}]}, "the_precursor_alone": {"about": "One dose and purge of the precursor on the clean face at 400 °C, in rev-vdW-DF2's simulation.", "gases_given_off_less_taken_up_per_nm2": {"H2(g)": 21, "W(CH3)6(g)": -2.3, "CH4(g)": 0.006}, "left_on_each_nm2": {"C2*": 7.0}, "one_of_its_routes": "W(CH3)6(g) → W(s) + 9 H2(g) + 3 C2*", "steps": [{"step": "W(CH3)6(g) → W(CH3)6*", "values": "as above"}, {"step": "W(CH3)6* → W(CH3)5* + CH3*", "values": "as above"}, {"step": "W(CH3)5* → W(CH3)4* + CH3*", "values": "as above"}, {"step": "W(CH3)4* → W(CH3)3* + CH3*", "values": "as above"}, {"step": "W(CH3)3* → W(CH3)2* + CH3*", "values": "as above"}, {"step": "W(CH3)2* → W(CH2)(CH3)* + H*", "values": "as above"}, {"step": "W(CH2)(CH3)* → W(CH3)* + CH2*", "values": "as above"}, {"step": "W(CH3)* → W(CH2)* + H*", "values": "as above"}, {"step": "W(CH2)* → W* + CH2*", "values": "as above"}, {"step": "CH3* → CH2* + H*", "times": "4", "values": "as above"}, {"step": "CH2* → CH* + H*", "times": "6", "values": "as above"}, {"step": "CH* → C* + H*", "times": "6", "values": "as above"}, {"step": "2 C* → C2*", "times": "3", "rev-vdW-DF2": [-0.17, 1.71, -4.8, -1.7, 0.5], "r²SCAN+rVV10": [-0.07, 1.87, -6.5, -3.1, -0.7], "optB88-vdW": [-0.24, 1.65, -4.1, -1.1, 1.0], "RPBE": [-0.37, 1.5, -2.5, 0.2, 2.2], "bonds_at_the_saddle": "C–C 2.04 Å", "log10_prefactor": 13.4}, {"step": "2 H* → H2*", "times": "9", "values": "as above"}, {"step": "H2* → H2(g)", "times": "9", "values": "as above"}, {"step": "W* → W(s)", "values": "as above"}]}, "by_thermodynamics": {"about": "Each reactant's most favourable overall reaction by itself or with the film, whatever its rate, among the calculated solids and this network's gases, by rev-vdW-DF2's free energy at 300 °C.", "W(CH3)6": {"reaction": "5 W(s) + W(CH3)6(g) → 6 WC(s) + 9 H2(g)", "electronic energy, and free energy at 200, 300 and 400 °C with each gas at 1 bar, in eV": {"rev-vdW-DF2": [-3.92, -9.65, -10.49, -11.33], "r²SCAN+rVV10": [-2.99, -8.71, -9.55, -10.39], "optB88-vdW": [-3.48, -9.2, -10.04, -10.88], "RPBE": [-1.57, -7.3, -8.13, -8.98]}, "agreement": "The functionals agree on the sign at 300 °C, where they differ by up to 2.36 eV, or 25% of its mean size."}, "HCOOH": {"reaction": "1.723 W(s) + HCOOH(g) → 0.04255 W17O47(s) + WC(s) + H2(g)", "electronic energy, and free energy at 200, 300 and 400 °C with each gas at 1 bar, in eV": {"rev-vdW-DF2": [-2.75, -2.6, -2.52, -2.45], "r²SCAN+rVV10": [-2.85, -2.7, -2.62, -2.55], "optB88-vdW": [-3.01, -2.86, -2.78, -2.71], "RPBE": [-1.79, -1.64, -1.56, -1.49]}, "agreement": "The functionals agree on the sign at 300 °C, where they differ by up to 1.22 eV, or 51% of its mean size."}}, "decomposition_in_the_gas": {"method": "Single points in Gaussian bases in our DFT code, on PBE0-D3(BJ) structures, for the single steps that a search with the learned potential OrbMol-v2 found likeliest. Saddles have transition-state theory's rates, and bonds that break without one a ceiling, from rejoining at every collision. The rates are for 10 Pa of the vapour in 100 Pa of N2, and are forward ones alone, so less is lost where the products rejoin. Surfaces, chains and routes of several steps aren't counted, and can be far faster. Against 5 measured rates of silanes' and aluminium alkyls' eliminations at high pressure, the rates were off by a mean factor of 18.1 in ωB97M-V, 19.8 in PBE0-D3(BJ) and 86.0 in r²SCAN-D4. As free-energy barriers, in ωB97M-V, 8 differences between them of over 0.2 eV (0.68 on average) were 29% off, and 100% had the right sign. So ωB97M-V missed our pass mark (tenfold, with differences under 50% off and 85% right in sign). No transition metal's rate was checked, nor the slowing at low pressure. These rates aren't in the simulation.", "W(CH3)6": {"fastest_at_400_°C": "W(CH3)6 → W(CH3)5 + CH3", "log10 of a ceiling on the calculated channels' forward rate per second at 200, 300 and 400 °C": {"ωB97M-V": [3.1, 5.5, 6.3], "PBE0-D3(BJ)": [3.7, 5.7, 6.4], "r²SCAN-D4": [4.3, 5.9, 6.5], "ωB97M(2)": [1.8, 4.8, 6.1], "CCSD(T)": [2.6, 5.3, 6.2]}}, "HCOOH": {"fastest_at_400_°C": "HCOOH → H2O + CO", "log10 of the calculated channels' forward rate per second at 200, 300 and 400 °C": {"ωB97M-V": [-18.4, -13.1, -9.4], "PBE0-D3(BJ)": [-18.0, -12.8, -9.1], "r²SCAN-D4": [-16.7, -11.7, -8.2], "ωB97M(2)": [-18.3, -13.0, -9.3], "CCSD(T)": [-18.4, -13.1, -9.3]}}}}, "simulated_growth": {"about": "Simulated every 25 °C. Growth is the metal's atoms a nm² in the last cycle, and counts from 0.15. It's unlimited, as in chemical vapour deposition, if it's over 30 or if a dose of the precursor by itself still deposits over a quarter as much after 200 to 1,900 s of it, on the shared steps, which lack any traps or routes that this cycle's add. That deposit may then still be changing, by tenfold or more. What one reactant deposits otherwise is named at about that share, and etching is a net loss of the metal. Such rates assume an endless supply of gas. Self-limited growth needn't be saturated, since the cycle may clear the residues that stop a reactant by itself. A window is where growth is self-limited, the metal's share of the deposit is within 9 at.% of the film's, the precursor doesn't go on depositing with its residues, and no foreign solid is named. One is named only if it's favoured at the end of every dose (in unlimited growth, of the precursor's), among the elements and the incomplete set of compounds, nearly all binary, that were calculated. The face also has to hold over one atom a nm² of each of its foreign elements, even if only in whole ligands, so a solid may be favoured within a window too. Of several, the one that gains most for each of its atoms is named, though another may be more stable. All four functionals put every checked deposition from a halide, a carbonyl or RuO4 too far uphill, by about half of its enthalpy's mean size, so a lack of growth, or etching, may be false even where they agree.", "doubt": "The precursor's carbon has no sink in the model's main runs, so any that stays shuts the face, and limits the growth by assumption. A lack of deposition by the precursor alone, or a window's upper end, is therefore no sign that it's stable. In the other limit, if its carbon can also become graphite with no barrier, which may be too easy, the precursor alone first goes on depositing at 100 °C in rev-vdW-DF2. Only bare C atoms and chains become graphite, so any other fragments can jam the face, and delay that by over 100 K. Near or below the simulated amounts of O*, DFT's layers rebuild the face or react, so their saturation is unsure, and a real face may go on reacting.", "rev-vdW-DF2": {"outcomes": {"50 to 550 °C": "no growth of W, with solid C favoured", "575 to 650 °C": "self-limited growth"}, "°C": [100, 150, 200, 250, 300, 350, 400], "W in a cycle": [0, 0, 0, 0, 0, 0, 0], "W from the precursor alone, with no sink for its carbon": [0, 0, 0, 0, 0, 0, 0], "W from the precursor alone, if its residues can form solids, and its carbon graphite, with no barrier": [0.99, 6.3, 6.4, 5.9, 5.5, 5.4, 5.5], "C left in broken ligands by its first dose": [14, 14, 13, 13, 14, 14, 14], "at_400_°C_where_the_cycles_give_no_growth": {"left_on_each_nm2": {"C2*": 7.0, "O*": 0.28}}}, "r²SCAN+rVV10": {"outcomes": {"50 to 575 °C": "no growth of W, with solid C favoured", "600 to 650 °C": "self-limited growth"}, "°C": [100, 150, 200, 250, 300, 350, 400], "W in a cycle": [0, 0, 0, 0, 0, 0, 0], "W from the precursor alone, with no sink for its carbon": [0, 0, 0, 0, 0, 0, 0], "W from the precursor alone, if its residues can form solids, and its carbon graphite, with no barrier": [0.026, 2.0, 8.6, 8.2, 7.7, 7.4, 7.4], "C left in broken ligands by its first dose": [14, 14, 14, 14, 14, 14, 14], "at_400_°C_where_the_cycles_give_no_growth": {"left_on_each_nm2": {"C2*": 7.0, "O*": 1.7}}}, "optB88-vdW": {"outcomes": {"50 to 550 °C": "no growth of W, with solid C favoured", "575 to 650 °C": "self-limited growth"}, "°C": [100, 150, 200, 250, 300, 350, 400], "W in a cycle": [0, 0, 0, 0, 0, 0, 0], "W from the precursor alone, with no sink for its carbon": [0, 0, 0, 0, 0, 0, 0], "W from the precursor alone, if its residues can form solids, and its carbon graphite, with no barrier": [0.73, 4.9, 5.8, 5.2, 4.7, 4.4, 4.3], "C left in broken ligands by its first dose": [13, 14, 13, 13, 14, 14, 14], "at_400_°C_where_the_cycles_give_no_growth": {"left_on_each_nm2": {"C2*": 7.0, "O*": 0.27}}}, "RPBE": {"outcomes": {"50 to 500 °C": "no growth of W, with solid W17O47 favoured", "525 to 650 °C": "no growth of W"}, "°C": [100, 150, 200, 250, 300, 350, 400], "W in a cycle": [0, 0, 0, 0, 0, 0, 0], "W from the precursor alone, with no sink for its carbon": [0, 0, 0, 0, 0, 0, 0], "W from the precursor alone, if its residues can form solids, and its carbon graphite, with no barrier": [0, 0, 0, 0, 0, 0, 0], "C left in broken ligands by its first dose": [0, 0, 0, 0, 0, 0, 0.0089], "at_400_°C_where_the_cycles_give_no_growth": {"left_on_each_nm2": {"O*": 14}, "most_limiting_step": "W(CH3)6* → W(CH3)5* + CH3*, in the dose and purge of W(CH3)6. Its barrier on the bare face is 0.17 eV. Made ten times faster both ways, it raises the growth a few cycles later from 0.0015 to 0.014, the most of 35 tried that pile up no residue. Over the last 20 of 200 more cycles the mean growth is 0.014 with that haste, and 0.0015 without."}}, "rev-vdW-DF2, if every adsorbate crowds every other": {"50 to 425 °C": "no growth of W, with solid C favoured", "450 to 650 °C": "no growth of W, with solid W17O47 favoured"}}, "one_simulated_cycle": {"about": "Cycle 72 of rev-vdW-DF2's simulation at 575 °C, on each nm². Only the largest amounts are given.", "doses": [{"dose": "W(CH3)6", "gases_given_off_less_taken_up": {"H2(g)": 26, "CO(g)": 4.6, "W(CH3)6(g)": -2.9, "CO2(g)": 0.038}, "left_after_its_purge": {"O*": 9.4, "C2*": 6.3, "C*": 0.34}}, {"dose": "HCOOH", "gases_given_off_less_taken_up": {"HCOOH(g)": -13000000, "H2(g)": 13000000, "CO2(g)": 13000000, "CO(g)": 39, "H2O(g)": 8.0}, "left_after_its_purge": {"O*": 14}}]}, "simulated_window_up_to_400_°C": {"rev-vdW-DF2": "none", "r²SCAN+rVV10": "none", "optB88-vdW": "none", "RPBE": "none", "agreement": "No functional has one.", "rev-vdW-DF2, if every adsorbate crowds every other": "none", "solids_within_a_cycle": "At 575 °C rev-vdW-DF2 favours solid WC after W(CH3)6, by 0.39 eV an atom; and W17O47 after HCOOH, by 0.76 eV an atom. The model keeps such atoms on top, for another dose to remove, so a real film may be less pure, or that solid."}}